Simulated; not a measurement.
{"material": "amorphous SiO₂/largely crystalline HfO₂ with an oxide layer of 75% In and 25% Lu", "family": "dipole layers between amorphous silica and largely crystalline hafnia", "design": {"dopant": "In", "codopant": "Lu", "share": 25}, "added_cations_1e14_per_cm2": {"In": 5.44, "Lu": 1.81}, "method": "Learned potentials made this structure. NEP89 quenched the two films, and PET-MAD relaxed them, and then, with every mass set to 25 u, melted the middle of the stack at 5000 K, held it at 3200 K for 4.5 ps, cooled it to 1400 K in 9 ps and then to 100 K, and relaxed it. r²SCAN at 500 eV (PAW, Γ point, dipole correction) then relaxed it for up to 12 steps, towards 0.12 eV/Å. Atoms tagged 0 stayed where the potentials put them, and those tagged 2 moved as one body. The undoped stacks' and crystalline oxides' values were calculated beforehand in the DFT code, with the same PAW files. A threshold shift is the vacuum step of a blank, which is the same stack with a layer of HfO₂, less this stack's.", "check_against_measurements": "This method missed its check: for six elements, differences between mean shifts were 0.32 V off, where 0.25 was allowed and predicting no change gives 0.44. That supports a large change's direction, and not its size. The other quantities are unchecked. No measured shift was compared for In. No measured shift was compared for Lu.", "limits": "There is no silicon channel, gate metal or fixed charge, and the layer was put at the interface by hand. The potentials have no explicit long-range electrostatics. PET-MAD's energies favour large dipoles more than r²SCAN's do, so it probably exaggerates differences between layers. The slab's free faces can set its gap. The melt's height is fixed by an assumed volume for each oxide, which the added thickness mostly repeats.", "note": "This is one small glass. Its step scatters from glass to glass by 0.6 to 1.2 V, depending on the layer, so only the mean of many is a prediction. A state's shares are as the DFT code divides it among the atoms, and another division would give other shares.", "zero_of_the_shifts": "The blank only adds HfO₂ to HfO₂, which should shift nothing, yet its vacuum step lies 0.26 ± 0.05 V from that of the stack with no layer, for an unknown cause. So the zero of these shifts is unsure by about that much, and those from the blank were mostly more negative than the measured ones. This layer's mean shift is negative from the blank and positive from the stack with no layer, so the calculation doesn't show which way it moves a threshold.", "threshold_shift_of_all_cells_V": {"mean": -0.205, "standard_error": 0.072, "cells": 127, "mean_from_the_stack_with_no_layer": 0.057}, "r2SCAN": {"vacuum_step_hafnia_less_silica_eV": -2.011, "slab_gap_eV": 2.793, "highest_filled_state_shares": {"O": 0.94, "Si": 0.03, "Hf": 0.0, "In": 0.01, "Lu": 0.02}, "lowest_empty_state_shares": {"O": 0.55, "Si": 0.03, "Hf": 0.05, "In": 0.36, "Lu": 0.01}, "threshold_shift_V": 0.51, "largest_force_left_eV_per_angstrom": 0.94, "dopants": {"In": {"effective_coordination_number": 4.67, "oxygen_bond_angstrom": 2.113, "share_of_its_oxygens_on_Si": 0.52, "share_of_its_oxygens_on_Hf": 0.48}, "Lu": {"effective_coordination_number": 5.19, "oxygen_bond_angstrom": 2.192, "share_of_its_oxygens_on_Si": 0.5, "share_of_its_oxygens_on_Hf": 0.4}}, "Si_O_Si_bridges": 42, "oxygens_on_one_Si": 12, "O_O_bonds": 0}, "structure_from_the_learned_potentials": {"cell_angstrom": [10.5, 10.5, 29.0], "elements": "O Si O O O O Si O O O Si O O O Si O O Si O Si O Si O O O Si O Si Si O Si Si O O O O Si O O O O O Si O O O O O Si Si Si Si O O O O O O O O Si O O Si Si Si O O Si O Si O O Hf O Hf Hf Hf Hf O Hf O Hf Hf O O Hf O Hf O Hf O Hf O O Hf O O O Hf O Hf O O O O O O O O O O Hf O O O O O O O O O O O Hf Hf Hf O Hf O O Hf O O O O Hf O Hf O Hf O O O O O In O O In Lu O In O In O O O O O In O In Lu", "tags": "01010000100110100100010101110100001000111101111011010101101111101001001111221122122112121211222211111221222112212122211112221221111212111222212111111111111111111111", "positions_angstrom": [[2.121, 7.28, 5.212], [6.75, 9.233, 9.791], [10.264, 1.556, 7.947], [4.758, 4.044, 13.152], [2.691, 8.242, 7.701], [8.355, 8.876, 6.766], [4.831, 10.38, 6.095], [0.05, 10.174, 5.986], [4.392, 2.499, 15.195], [6.27, 8.581, 8.334], [0.687, 0.964, 6.723], [0.956, 7.85, 12.502], [1.39, 2.242, 9.821], [10.127, 7.461, 5.583], [0.6, 6.812, 11.333], [0.096, 8.623, 7.999], [5.405, 4.219, 6.362], [5.732, 5.213, 10.072], [1.073, 3.748, 7.552], [0.381, 2.865, 8.706], [3.674, 9.359, 5.517], [9.418, 3.022, 11.124], [3.021, 3.514, 5.688], [5.874, 0.038, 10.147], [0.8, 4.905, 5.228], [3.934, 3.93, 14.566], [7.117, 6.197, 12.56], [4.514, 3.165, 11.792], [0.868, 6.426, 5.795], [5.434, 3.711, 10.585], [1.425, 3.586, 5.976], [3.498, 0.993, 8.318], [4.831, 1.484, 5.621], [4.603, 10.494, 7.688], [6.481, 8.228, 11.046], [6.742, 6.724, 6.604], [9.913, 8.779, 6.536], [4.023, 2.496, 7.92], [3.438, 0.818, 9.91], [2.949, 3.345, 11.46], [8.293, 9.991, 12.554], [8.728, 4.232, 11.982], [6.857, 8.356, 6.848], [8.298, 9.713, 9.933], [3.921, 9.522, 11.72], [9.738, 3.583, 9.621], [7.338, 5.476, 10.107], [1.055, 6.288, 7.414], [5.828, 7.16, 12.043], [8.228, 5.701, 11.438], [1.317, 7.613, 8.304], [9.069, 10.484, 11.176], [0.813, 2.128, 5.573], [1.035, 5.378, 11.866], [2.126, 0.716, 7.466], [4.866, 1.587, 12.011], [10.09, 7.544, 17.64], [6.137, 9.443, 5.852], [8.67, 1.608, 11.086], [1.284, 7.258, 9.884], [4.542, 0.301, 11.016], [0.294, 2.836, 12.026], [4.93, 6.195, 11.101], [5.452, 5.758, 6.975], [7.908, 9.57, 14.047], [3.242, 7.932, 6.184], [4.287, 6.706, 6.368], [9.238, 9.79, 15.03], [4.372, 2.923, 6.377], [5.309, 5.519, 8.581], [1.735, 2.276, 11.415], [9.431, 6.719, 11.162], [9.6, 10.307, 18.224], [8.762, 4.377, 16.007], [2.585, 3.401, 21.767], [4.335, 4.815, 22.253], [4.22, 6.054, 17.519], [9.51, 3.602, 19.672], [4.334, 10.062, 22.267], [6.089, 5.927, 21.973], [6.218, 8.35, 19.709], [9.584, 3.397, 21.771], [0.834, 4.812, 22.253], [2.672, 8.355, 19.602], [4.546, 7.246, 19.297], [2.584, 0.675, 21.971], [9.599, 8.561, 19.532], [4.334, 8.688, 23.738], [1.094, 0.578, 18.465], [7.831, 3.44, 23.726], [4.402, 0.314, 18.249], [5.696, 4.82, 18.056], [9.586, 2.146, 23.355], [2.584, 8.649, 21.783], [4.331, 3.443, 23.724], [0.836, 10.061, 22.267], [0.571, 2.269, 19.395], [7.867, 9.894, 20.174], [9.771, 4.515, 17.847], [0.833, 6.018, 18.337], [7.681, 8.004, 14.408], [7.837, 4.813, 22.256], [0.834, 6.247, 23.784], [7.932, 7.462, 19.451], [4.335, 1.004, 23.783], [6.082, 3.403, 21.769], [6.082, 8.65, 21.783], [0.818, 4.722, 20.078], [8.055, 2.273, 19.519], [0.835, 1.003, 23.785], [0.838, 3.441, 23.724], [2.615, 9.719, 18.141], [2.585, 7.394, 23.362], [4.286, 4.197, 20.168], [7.84, 6.247, 23.787], [9.584, 0.67, 21.976], [6.087, 0.675, 21.973], [1.154, 1.038, 16.449], [7.818, 4.683, 20.156], [2.966, 1.697, 18.755], [0.911, 9.835, 20.106], [9.586, 5.925, 21.969], [9.583, 8.646, 21.782], [4.335, 6.248, 23.782], [6.154, 3.624, 19.532], [7.833, 10.06, 22.268], [6.085, 2.151, 23.354], [7.054, 3.743, 15.189], [2.478, 3.438, 19.593], [7.948, 1.512, 16.686], [5.778, 1.792, 18.616], [2.586, 2.151, 23.352], [4.341, 9.745, 20.105], [2.584, 5.927, 21.968], [2.443, 7.127, 17.901], [6.211, 9.689, 18.174], [7.664, 0.627, 18.52], [7.835, 1.002, 23.788], [9.586, 7.393, 23.362], [0.835, 8.688, 23.738], [6.087, 7.396, 23.364], [7.713, 6.092, 16.275], [7.83, 8.687, 23.74], [10.02, 5.696, 15.05], [2.11, 1.205, 12.592], [0.794, 7.325, 19.861], [6.297, 1.807, 15.403], [9.876, 3.018, 14.922], [5.02, 7.502, 16.33], [9.179, 7.543, 15.79], [2.678, 1.195, 14.905], [2.803, 9.707, 14.309], [4.629, 9.052, 14.962], [0.138, 10.306, 11.234], [6.196, 6.225, 14.912], [2.503, 4.664, 18.012], [4.441, 0.276, 16.258], [5.169, 7.51, 13.483], [6.543, 10.368, 14.524], [4.329, 5.189, 15.493], [9.756, 1.137, 15.707], [2.35, 3.631, 14.42], [1.898, 9.598, 12.305], [0.566, 4.433, 13.63]]}, "structure_after_r2SCAN": {"cell_angstrom": [10.5, 10.5, 29.0], "elements": "O Si O O O O Si O O O Si O O O Si O O Si O Si O Si O O O Si O Si Si O Si Si O O O O Si O O O O O Si O O O O O Si Si Si Si O O O O O O O O Si O O Si Si Si O O Si O Si O O Hf O Hf Hf Hf Hf O Hf O Hf Hf O O Hf O Hf O Hf O Hf O O Hf O O O Hf O Hf O O O O O O O O O O Hf O O O O O O O O O O O Hf Hf Hf O Hf O O Hf O O O O Hf O Hf O Hf O O O O O In O O In Lu O In O In O O O O O In O In Lu", "tags": "01010000100110100100010101110100001000111101111011010101101111101001001111221122122112121211222211111221222112212122211112221221111212111222212111111111111111111111", "positions_angstrom": [[2.121, 7.28, 5.212], [6.825, 9.254, 9.733], [10.264, 1.556, 7.947], [5.015, 3.934, 13.089], [2.691, 8.242, 7.701], [8.355, 8.876, 6.766], [4.831, 10.38, 6.095], [0.05, 10.174, 5.986], [4.876, 2.556, 15.287], [6.27, 8.581, 8.334], [0.687, 0.964, 6.723], [0.738, 7.908, 12.469], [1.492, 2.307, 9.747], [10.127, 7.461, 5.583], [0.611, 6.829, 11.278], [0.096, 8.623, 7.999], [5.405, 4.219, 6.362], [5.756, 5.161, 10.046], [1.073, 3.748, 7.552], [0.381, 2.865, 8.706], [3.674, 9.359, 5.517], [9.492, 2.999, 11.116], [3.021, 3.514, 5.688], [5.945, 0.036, 10.168], [0.8, 4.905, 5.228], [4.287, 3.906, 14.564], [7.273, 6.244, 12.516], [4.587, 3.106, 11.755], [0.868, 6.426, 5.795], [5.42, 3.64, 10.488], [1.425, 3.586, 5.976], [3.498, 0.993, 8.318], [4.831, 1.484, 5.621], [4.603, 10.494, 7.688], [6.616, 8.219, 10.971], [6.742, 6.724, 6.604], [9.913, 8.779, 6.536], [4.023, 2.496, 7.92], [3.479, 0.822, 9.918], [3.0, 3.31, 11.541], [8.706, 9.738, 12.232], [8.729, 4.158, 11.952], [6.857, 8.356, 6.848], [8.37, 9.763, 9.687], [3.947, 9.46, 11.664], [9.763, 3.589, 9.62], [7.361, 5.383, 10.077], [1.055, 6.288, 7.414], [5.963, 7.173, 11.986], [8.291, 5.622, 11.372], [1.317, 7.613, 8.304], [9.287, 10.446, 10.884], [0.813, 2.128, 5.573], [1.214, 5.446, 11.754], [2.126, 0.716, 7.466], [4.888, 1.521, 12.033], [10.541, 7.733, 17.279], [6.137, 9.443, 5.852], [8.811, 1.554, 11.043], [1.347, 7.345, 9.892], [4.585, 0.248, 10.994], [0.403, 2.861, 11.96], [5.04, 6.159, 11.12], [5.452, 5.758, 6.975], [8.309, 9.752, 13.797], [3.242, 7.932, 6.184], [4.287, 6.706, 6.368], [9.736, 9.91, 14.676], [4.372, 2.923, 6.377], [5.309, 5.519, 8.581], [1.803, 2.222, 11.336], [9.496, 6.591, 10.99], [9.992, 10.49, 17.765], [9.175, 4.601, 15.761], [3.002, 3.562, 21.348], [4.752, 4.976, 21.834], [4.617, 5.992, 17.372], [9.922, 3.697, 19.292], [4.752, 10.223, 21.847], [6.507, 6.088, 21.553], [6.633, 8.508, 19.284], [10.001, 3.558, 21.352], [1.252, 4.973, 21.834], [3.095, 8.46, 19.231], [4.954, 7.337, 19.051], [3.002, 0.836, 21.551], [10.008, 8.725, 19.109], [4.751, 8.849, 23.319], [1.514, 0.705, 18.071], [8.248, 3.6, 23.306], [4.803, 0.404, 17.783], [6.265, 4.861, 17.636], [10.003, 2.307, 22.935], [3.001, 8.81, 21.364], [4.749, 3.604, 23.304], [1.253, 10.222, 21.847], [0.997, 2.389, 19.026], [8.268, 10.07, 19.741], [10.205, 4.662, 17.533], [1.222, 6.174, 17.968], [7.886, 8.272, 14.322], [8.254, 4.974, 21.837], [1.252, 6.408, 23.364], [8.347, 7.617, 19.1], [4.753, 1.165, 23.364], [6.499, 3.564, 21.35], [6.5, 8.811, 21.364], [1.234, 4.85, 19.692], [8.447, 2.376, 19.181], [1.253, 1.164, 23.365], [1.255, 3.602, 23.304], [2.985, 9.805, 17.783], [3.003, 7.555, 22.943], [4.692, 4.388, 19.685], [8.258, 6.408, 23.367], [10.002, 0.831, 21.556], [6.504, 0.836, 21.553], [1.554, 1.173, 16.083], [8.24, 4.8, 19.751], [3.376, 1.806, 18.323], [1.268, 9.992, 19.713], [10.004, 6.086, 21.549], [10.0, 8.807, 21.362], [4.752, 6.409, 23.363], [6.598, 3.694, 19.148], [8.251, 10.221, 21.849], [6.503, 2.312, 22.934], [7.388, 4.275, 14.792], [2.865, 3.525, 19.195], [8.427, 1.993, 16.379], [6.18, 1.892, 18.193], [3.003, 2.312, 22.933], [4.767, 9.894, 19.668], [3.001, 6.088, 21.548], [2.88, 7.214, 17.567], [6.633, 9.827, 17.727], [8.045, 0.796, 18.073], [8.253, 1.162, 23.369], [10.004, 7.554, 22.943], [1.253, 8.849, 23.319], [6.504, 7.557, 22.944], [8.261, 6.345, 16.052], [8.248, 8.848, 23.32], [10.557, 5.821, 14.865], [2.14, 1.122, 12.496], [1.2, 7.465, 19.503], [6.904, 2.274, 14.849], [10.131, 3.179, 14.615], [5.357, 7.494, 16.212], [9.685, 7.741, 15.364], [3.126, 1.134, 14.623], [2.712, 9.559, 14.184], [4.415, 8.73, 14.882], [0.378, 10.351, 10.781], [6.603, 6.338, 14.81], [2.869, 4.739, 17.626], [4.624, 0.065, 15.834], [5.337, 7.53, 13.428], [7.248, 10.939, 14.152], [4.599, 5.276, 15.336], [10.146, 1.277, 15.381], [2.735, 3.479, 14.388], [1.888, 9.532, 12.154], [1.041, 4.43, 13.522]]}, "run_times": ["melt and quench of 2 cells with the learned potential PET-MAD, 64 runs (164 atoms): 2,206 to 5,253 s each on 4 vCPUs (AMD EPYC, Intel Xeon).", "r²SCAN relaxation, 128 runs (164 atoms): 121 to 874 s each on 16 vCPUs (AMD EPYC, Intel Xeon).", "HSE06 single point, 4 runs (164 atoms): 380 to 559 s each on 16 vCPUs (AMD EPYC)."]}